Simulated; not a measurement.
{"title": "A matched pair for the selective deposition of Ru: Ru(tmm)(CO)₃, with BuPO₃H₂ as the inhibitor, on W(110) and on SiO₂", "precursor": "Ru(tmm)(CO)₃ [tricarbonyl(trimethylenemethane)ruthenium]", "inhibitor": "BuPO₃H₂ [butylphosphonic acid]", "co-reactant": "H₂ [hydrogen]", "series": ["Selective deposition: Ru(tmm)(CO)₃ [tricarbonyl(trimethylenemethane)ruthenium], after BuPO₃H₂ [butylphosphonic acid], on two surfaces. The first is each member in turn, and the second is amorphous SiO₂ with 4.1 OH per nm²", "Selective deposition: each precursor, after BuPO₃H₂ [butylphosphonic acid], on two surfaces. The first is bare W(110), and the second is amorphous SiO₂ with 4.1 OH per nm²", "Selective deposition: Ru(tmm)(CO)₃ [tricarbonyl(trimethylenemethane)ruthenium], after each inhibitor, on two surfaces. The first is bare W(110), and the second is amorphous SiO₂ with 4.1 OH per nm²"], "method": "Plane-wave PAW DFT, on periodic slabs. Learned potentials quenched any glass and proposed the poses and paths, and r²SCAN+rVV10 refined the lowest, so it gives the structures, bond lengths and charges. The other functionals' energies are single points on those structures, with hybrids only where the slab has a gap. A lower pose or path may exist, and only a few sorts of first reaction were searched. On a layer those were up to three sorts at what is left of the surface, and one attack on the inhibitor.", "known_errors": "Such calculations failed our test of whether they predict a measured selectivity. A kinetic rule, which we fixed beforehand, turned their energies into a call of growth on one surface, on the other, or with no selectivity. It was right for 22 of 50 published cases (44%), where always saying “no selectivity” is right for 25. Of the 25 selective cases it got 6 and had 3 backwards, and it called 9 of the other 25 selective. Where all the functionals agreed it was right for 19 of 38. On 24 further cases it got 11, as does that same guess. This tests the slabs, the energies and that rule together, and says nothing of any one energy's accuracy. The simpler comparisons of rates that are given here weren't tested themselves, and neither they nor the methods' agreement should be read as a forecast of whether or where a film grows. Each surface is one small, ideal patch, which is taken to stay as it is. A rate is that of the most reactive site that was found, however scarce, so a face with few such sites can seem as reactive as one with many. Steps, grain boundaries, dirt, later reactions, the precursor's decomposition in the gas and the growth of nuclei are left out, so a ratio of first steps' rates isn't a film's selectivity. This method's transition states missed our check against measurements: r²SCAN+rVV10 put 18 of 19, mostly of small molecules on silicon and metals, lower against the gas than experiments do, and was off by 0.38 eV on average (76% of their mean size, or 3.7 decades in a rate at 250 °C), and rev-vdW-DF2 by 0.30 eV (59%). A second check judged r²SCAN+rVV10's mean errors by pass marks that we fixed beforehand. Its measurements are mostly of small molecules, and its desorptions mostly of weakly bound ones, near 200 K. The 55 free-energy barriers to desorption from metals were 22% off, mostly too high, which passes, but is no better than guessing one value for all (rev-vdW-DF2 was 30% off, mostly too low, and misses). Without Au and Ag r²SCAN+rVV10's error is 32%, which would miss. The 31 on bare oxides and graphite were 18% off, which passes (rev-vdW-DF2 was 29% off, and misses). The 20 prefactors of desorption were 1.5 decades off, mostly too high, which only just passes, but is no better than guessing one value for all. The 16 free-energy barriers to a first reaction on metals were 26% off, mostly too low, which misses (rev-vdW-DF2 was 26% off, mostly too low, and misses). The 14 free-energy barriers to a layer's decomposition on metals were 51% off, mostly too high, which misses, and is no better than guessing one value for all (rev-vdW-DF2 was 50% off, and misses). The worst was four times too high, in a perfect layer that left its fragments no free site, and 3 more layers gave no value. The 10 chances that a precursor reacts at a collision were 4.2 decades off, too high in 8, which misses, and is no better than guessing one value for all (rev-vdW-DF2 was 4.0 decades off, too high in 8, and misses). About half of those references are our estimates from the dose that saturates a face, whereas the calculation is for its best site. The 12 chances that H₂ or CH₄ reacts at a collision with a metal were 1.6 decades off, too high in 12, which passes (rev-vdW-DF2 was 1.0 decades off, too high in 10, and passes). The 43 full layers' densities were 27% off, which misses. On metals the outcome was right for 42 of 43 molecules that react on heating, and 18 of 27 that leave whole, which misses. Another 5 of its slowest cases hadn't ended. No rate was checked for a precursor of Mo, Ru or Hf, on a native oxide, or for any precursor on a layer. The SiO₂ slab isn't in its lowest form. The values here count from the slab as it was prepared, unless they say otherwise.", "definitions": "Energies are electronic ones, in eV, with no zero-point term. A binding energy, a top and a reaction energy count from the surface and the molecule apart, and are negative where they lie lower. A reaction's top is its highest saddle, or what stands in for one, and its products may lie higher still. Its barrier is that top above the whole molecule's bound state, as it's given. No barrier was searched between that state and the gas or a path's start, so the desorption barrier is taken as the binding's size. A reaction's values are those of the site where its path was followed, and its product may lie lower at another. A table of the fastest reaction's rates takes each method's own fastest at each temperature. But on a layer each reaction's way in from the gas was followed too, and gives the top where it's the harder step. A layer's loss counts from the intact layer, with any co-reactant apart. It's that of one of the better-held molecules, so a weaker one may go sooner, and the last ones later. A method that has no value for it is given r²SCAN+rVV10's in the fates. Those and the uptakes are a freshly dosed layer's, before any co-reactant. A star marks what is bound to the surface, and ·H a molecule or ligand that has taken up a hydrogen.", "rates": {"about": "Rates are by transition-state theory, from each named method's energies on r²SCAN+rVV10's structures, with a value for each temperature. The spread is the range of the methods' logarithms. rev-vdW-DF2 and optB88-vdW are close kin, so their agreement shows little. Gases are ideal, with their translation, rigid rotation, symmetry number and spin. Calculated vibrations are r²SCAN+rVV10's harmonic ones, of the whole molecule and of the surface's light atoms that it engages. A small imaginary one counts as real, and any under 50 cm⁻¹ is raised to that. Estimated vibrations come from a rule of ours, which turns a gas's rigid motions into soft vibrations and is fitted to calculated ones, so their prefactors are only typical ones. On 919 calculated states, most of them outside that fit, it misses the free energy's thermal part by 12% on average (about 13-fold in a rate at 280 °C), and by far more with bulky ligands, so it's shifted to match a like calculated state where there is one. For a bulky precursor that is bonded or reacting on an insulator's layer, that shift instead comes from fits of ours to how tightly its structure is held, made on about 4,000 calculated states. With each face left out in turn, they miss those states' thermal part by 5% on average (about threefold in a rate at 250 °C). They're less sure in the most crowded states, and at a top that is no saddle. On a conductor's layer the same fits are used, and are less sure, since they were made on insulators. They're corrected there by half of their mean miss on the clean face, for that precursor or else for others. Every site is taken to cover 0.2 nm², to match the calculated one, to ignore its neighbours and to trap each molecule that strikes it while it's empty. Desorption follows from that by detailed balance. “At once” marks a constant over kT/h, about 10¹³ s⁻¹, where this theory fails and no spread is given. A reaction's rate is how fast an unreacted site is converted for good, if that were its only reaction. A product can fall back until its by-product leaves, or until a further step uses it up, which is assumed to take a second. Only the time that a site spends unreacted is counted, so a rate can exceed that step's. A layer's group that leaves as a molecule counts as lost only once it's in the gas. An H atom that splits off an arriving molecule on a metal is assumed not to return. The rate includes the wait for a molecule, so it can't exceed the collisions, and methods that all reach that limit may still differ on the barrier. Tunnelling, other conformers and a weakly bound molecule's free gliding are left out, so the spread isn't the whole error. These are single steps on an ideal face, and not rates of growth.", "celsius": [150, 250, 350], "pressures_Pa": {"precursor": 10, "inhibitor": 100, "co-reactant": 100}}, "surfaces": {"W(110)": {"is": "bare W(110)", "work_function_eV": {"r²SCAN+rVV10": 4.99}}, "SiO₂": {"is": "amorphous SiO₂ with 4.1 OH per nm²", "note": "This is one patch of 1.5 nm² of one glass, whose sites differ from each other and from other patches'. It has strained small rings, and hollows about 5 Å deep.", "its_form_here": "These are the values of another form of the surface, 0.02 eV below the prepared one in r²SCAN+rVV10, to which it relaxed once a molecule was taken off.", "slab's_band_edges_from_the_vacuum_eV": {"r²SCAN+rVV10": {"highest_filled": -7.92, "lowest_empty": -1.73}, "HSE06-D3(BJ)": {"highest_filled": -8.86, "lowest_empty": -1.55}}}}, "precursor_on_the_clean_surfaces": {"W(110)": {"cell": "1.13 nm², 64 atoms before the gas, 3×3 k-points and 540 eV", "doubts": ["Some of these results are doubtful; see the notes after them."], "whole_molecule": {"held_by": "12 bonds between its C and the face's W, 3 bonds between its Ru and the face's W, 3 bonds between its O and the face's W and 1 bond between its H and the face's W", "shortest_distances_Å": {"its C to the face's W": 2.08, "its Ru to the face's W": 2.59, "its O to the face's W": 2.01}, "its_most_stretched_bond": "Ru–C, by 74%", "bader_charge_of_the_bound_molecule_e": -3.31, "binding_energy_eV": {"r²SCAN+rVV10": -6.13, "rev-vdW-DF2": -5.33, "optB88-vdW": -4.94, "spread": "1.19 eV (19%)"}, "vibrations": "calculated", "desorption": {"log10_prefactor_per_second_at_250_C": 20.8, "log10_rate_constant_per_second": {"r²SCAN+rVV10": [-54.1, -39.7, -30.1], "rev-vdW-DF2": [-44.6, -32.0, -23.6], "optB88-vdW": [-39.9, -28.3, -20.4], "spread": [14.2, 11.4, 9.7]}}}, "fastest_reaction_by_r²SCAN+rVV10_at_250_C": {"equation": "Ru(tmm)(CO)₃ → C₇H₅O₃Ru* + H*, by C–H scission", "sort": "scission of one of its C–H bonds", "lengths_at_its_top_Å": {"C–H, parting": 1.66}, "bader_charge_of_the_gas's_atoms_at_its_end_e": -3.99, "reaction_energy_eV": {"r²SCAN+rVV10": -6.82, "rev-vdW-DF2": -5.94, "optB88-vdW": -5.52, "spread": "1.30 eV (19%)"}, "vibrations": "calculated", "log10_prefactor_per_second_at_250_C": 13.5}, "other_reactions": [{"equation": "Ru(tmm)(CO)₃ → Ru(tmm)(CO)₂* + CO*", "doubts": ["Some of these results are doubtful; see the notes after them."], "r²SCAN+rVV10": {"reaction_energy_eV": -6.37}, "notes_on_the_results": {"doubts": ["At 250 °C its product mostly falls back.", "Its reaction energy is that of a lower form of the product, to which no way was calculated."]}}, {"equation": "Ru(tmm)(CO)₃ → Ru(CO)₃* + tmm*", "doubts": ["Some of these results are doubtful; see the notes after them."], "r²SCAN+rVV10": {"reaction_energy_eV": -6.42}, "notes_on_the_results": {"doubts": ["One of its bonds parts where no saddle was located, so its saddle is that of another stage.", "Its reaction energy is that of a lower form of the product, to which no way was calculated."]}}], "notes_on_the_results": {"doubts": ["The bound molecule has a bond far longer than in the gas (Ru–C, by 74%), so it's only loosely called whole. Its binding, and the barriers that count from it, are those of a molecule that has already opened or partly come apart."]}}, "SiO₂": {"cell": "1.45 nm², 101 atoms before the gas, 1×1 k-points and 540 eV", "whole_molecule": {"held_by": "1 hydrogen bond between its O and the face's H", "shortest_distances_Å": {"its O to the face's H": 2.04}, "bader_charge_of_the_bound_molecule_e": 0.04, "binding_energy_eV": {"r²SCAN+rVV10": -0.86, "rev-vdW-DF2": -0.73, "optB88-vdW": -1.06, "HSE06-D3(BJ)": -0.93, "ωB97M-V": -0.89, "spread": "0.33 eV (38%)"}, "vibrations": "calculated", "desorption": {"log10_prefactor_per_second_at_250_C": 17.6, "log10_rate_constant_per_second": {"r²SCAN+rVV10": [8.8, 10.5, 11.6], "rev-vdW-DF2": [10.3, 11.7, 12.7], "optB88-vdW": [6.3, 8.5, 9.9], "HSE06-D3(BJ)": [7.9, 9.8, 11.0], "ωB97M-V": [8.4, 10.2, 11.4], "spread": [4.0, 3.2, 2.8]}}}, "fastest_reaction_by_r²SCAN+rVV10_at_250_C": {"equation": "O–H* + Ru(tmm)(CO)₃ → O–Ru(CO)₃(tmm·H)*", "doubts": ["Some of these results are doubtful; see the notes after them."], "sort": "addition of the face's O–H to its tmm ligand and its Ru", "lengths_at_its_top_Å": {"O–H, parting": 1.51, "H–C, forming": 1.3, "Ru–O, forming": 3.41}, "bader_charge_of_the_gas's_atoms_at_its_end_e": 0.73, "reaction_energy_eV": {"r²SCAN+rVV10": -1.23, "rev-vdW-DF2": -1.05, "optB88-vdW": -1.39, "HSE06-D3(BJ)": -1.19, "ωB97M-V": -1.33, "spread": "0.34 eV (28%)"}, "vibrations": "calculated", "log10_prefactor_per_second_at_250_C": 12.0, "notes_on_the_results": {"doubts": ["By r²SCAN+rVV10 at 250 °C its product mostly falls back, so its rate rests on the assumed further step, and would be higher if that is quicker.", "Its reaction energy is that of a lower form of the product, to which no way was calculated."]}}, "other_reactions": [{"equation": "Ru(tmm)(CO)₃ → Ru(tmm)(CO)₂* + CO", "doubts": ["Some of these results are doubtful; see the notes after them."], "r²SCAN+rVV10": {"reaction_energy_with_the_by_product_in_the_gas_eV": 0.93}, "notes_on_the_results": {"doubts": ["Its saddle is very loose, or another motion's."]}}]}}, "inhibitor_on_the_clean_surfaces": {"W(110)": {"cell": "1.13 nm², 64 atoms before the gas, 3×3 k-points and 540 eV", "whole_molecule": {"held_by": "1 bond between its O and the face's W", "shortest_distances_Å": {"its O to the face's W": 2.05}, "its_most_stretched_bond": "O–H, by 4%", "bader_charge_of_the_bound_molecule_e": -0.1, "binding_energy_eV": {"r²SCAN+rVV10": -2.02, "rev-vdW-DF2": -1.74, "optB88-vdW": -1.84, "spread": "0.28 eV (14%)"}, "vibrations": "calculated", "desorption": {"log10_prefactor_per_second_at_250_C": 19.5, "log10_rate_constant_per_second": {"r²SCAN+rVV10": [-4.1, 0.4, 3.4], "rev-vdW-DF2": [-0.9, 3.0, 5.6], "optB88-vdW": [-2.0, 2.1, 4.9], "spread": [3.2, 2.6, 2.2]}}}, "fastest_reaction_by_r²SCAN+rVV10_at_250_C": {"equation": "BuPO₃H₂ → O₂P(OH)Bu* + H*, by O–H scission", "doubts": ["Some of these results are doubtful; see the notes after them."], "sort": "scission of its O–H bond", "lengths_at_its_top_Å": {"O–H, parting": 1.14}, "bader_charge_of_the_gas's_atoms_at_its_end_e": -1.26, "reaction_energy_eV": {"r²SCAN+rVV10": -3.89, "rev-vdW-DF2": -3.4, "optB88-vdW": -3.48, "spread": "0.49 eV (13%)"}, "vibrations": "calculated", "notes_on_the_results": {"doubts": ["Its reaction energy is that of a lower form of the product, to which no way was calculated."]}}, "other_reactions": [{"equation": "BuPO₃H₂ → C₄H₁₀O₃P* + H*, by C–H scission", "doubts": ["Some of these results are doubtful; see the notes after them."], "r²SCAN+rVV10": {"reaction_energy_eV": -2.58}, "notes_on_the_results": {"doubts": ["Its reaction energy is that of a lower form of the product, to which no way was calculated."]}}]}, "SiO₂": {"cell": "1.45 nm², 101 atoms before the gas, 1×1 k-points and 540 eV", "whole_molecule": {"held_by": "2 hydrogen bonds between its O and the face's H and 2 hydrogen bonds between its H and the face's O", "shortest_distances_Å": {"its O to the face's H": 1.61, "its H to the face's O": 1.77}, "bader_charge_of_the_bound_molecule_e": 0.02, "binding_energy_eV": {"r²SCAN+rVV10": -1.62, "rev-vdW-DF2": -1.52, "optB88-vdW": -1.73, "HSE06-D3(BJ)": -1.7, "ωB97M-V": -1.57, "spread": "0.21 eV (13%)"}, "vibrations": "calculated", "desorption": {"log10_prefactor_per_second_at_250_C": 20.7, "log10_rate_constant_per_second": {"r²SCAN+rVV10": [2.3, 5.8, 8.2], "rev-vdW-DF2": [3.5, 6.8, 9.0], "optB88-vdW": [1.0, 4.8, 7.3], "HSE06-D3(BJ)": [1.3, 5.0, 7.5], "ωB97M-V": [2.9, 6.3, 8.6], "spread": [2.5, 2.0, 1.7]}}}, "fastest_reaction_by_r²SCAN+rVV10_at_250_C": {"equation": "OH* + BuPO₃H₂ → O₂P(OH)Bu* + H₂O", "sort": "condensation of its O–H with the face's O–H group", "lengths_at_its_top_Å": {"O–H, parting": 1.57, "Si–O, parting": 2.0, "H–O, forming": 1.0, "Si–O, forming": 1.71}, "reaction_energy_with_the_by_product_in_the_gas_eV": {"r²SCAN+rVV10": -0.85, "rev-vdW-DF2": -0.8, "optB88-vdW": -0.96, "HSE06-D3(BJ)": -0.97, "ωB97M-V": -0.88, "spread": "0.17 eV (20%)"}, "the_same_with_the_product_settled_to_a_lower_form_which_the_rates_do_not_use_eV": {"r²SCAN+rVV10": -1.06, "rev-vdW-DF2": -1.01, "optB88-vdW": -1.19, "HSE06-D3(BJ)": -1.18, "ωB97M-V": -1.04, "spread": "0.18 eV (17%)"}, "desorption_barrier_of_the_by_product_eV": {"r²SCAN+rVV10": 0.46, "rev-vdW-DF2": 0.36, "optB88-vdW": 0.41, "HSE06-D3(BJ)": 0.38, "ωB97M-V": 0.41, "spread": "0.10 eV (22%)"}, "vibrations": "calculated", "log10_prefactor_per_second_at_250_C": 12.1}, "other_reactions": [{"equation": "BuPO₃H₂ → O₂P(OH)Bu* + H*, by O–H scission, opening one of the face's Si–O bonds", "doubts": ["Some of these results are doubtful; see the notes after them."], "r²SCAN+rVV10": {"reaction_energy_eV": -1.45}, "notes_on_the_results": {"doubts": ["At 250 °C its product mostly falls back.", "Its top has no imaginary vibration among the atoms that were moved, so it's very flat, or needs more of the face to move.", "Its reaction energy is that of a lower form of the product, to which no way was calculated."]}}]}}, "inhibitor_layers": {"W(110)": {"form": "a layer of PC₄H₁₀O₃ from BuPO₃H₂, held by O–W bonds (BuPO₃H₂ → PC₄H₁₀O₃* + ½ H₂)", "doubts": ["Some of these results are doubtful; see the notes after them."], "molecules_in_the_cell": 8, "molecules_per_nm2": 5.4, "height_Å": 8.8, "bonds_to_the_face": {"O–W": {"for_each_molecule": 2.2, "mean_Å": 2.17}}, "share_of_the_face_hidden_from_above": 1.0, "widest_opening_from_above_Å": 0.1, "widest_opening_with_one_missing_Å": 0.1, "energy_of_adding_the_first_eV": {"r²SCAN+rVV10": -2.98, "rev-vdW-DF2": -2.68, "optB88-vdW": -2.82, "spread": "0.30 eV (10%)"}, "loss_by_heat": {"equation": "PC₄H₁₁O₃* → PC₄H₁₀O₂* + HO*", "doubts": ["An acid's layer on a metal may also decompose by C–H scission, which wasn't searched, and so may go far sooner than this.", "Some of these results are doubtful; see the notes after them."], "vibrations": "estimated", "notes_on_the_results": {"doubts": ["By r²SCAN+rVV10 at 250 °C its product mostly falls back, so its rate of crossing is an upper limit on its decomposing by this path.", "Its top has no imaginary vibration among the atoms that were moved, so it's very flat, or needs more of the face to move.", "In PC₄H₁₁O₃* → PC₄H₁₀O₂* + HO* nothing was followed to the gas. Its products lie where the path ended, which may be far above their lowest places. So the molecule may decompose nearly as fast as it crosses that top."]}}, "loss_by_H₂": {"equation": "C₄H₁₀O₃P* + H₂ → BuPO₃H₂ + H*", "doubts": ["Some of these results are doubtful; see the notes after them."], "note": "In r²SCAN+rVV10 its top is crossed far faster than this, and the rate is set by the escape of what leaves.", "reaction_energy_with_the_by_product_adsorbed_eV": {"r²SCAN+rVV10": 0.96, "rev-vdW-DF2": 0.96, "optB88-vdW": 1.06, "spread": "0.10 eV (10%)"}, "the_same_with_the_product_settled_to_a_lower_form_which_the_rates_do_not_use_eV": {"rev-vdW-DF2": 2.22, "optB88-vdW": 2.64}, "vibrations": "calculated", "notes_on_the_results": {"doubts": ["The layer is crowded, in that its weakest molecule gains 0.5 eV less than a lone one in r²SCAN+rVV10. Any one molecule's loss can relieve that, so a fast loss may only thin the layer."]}}, "notes_on_the_results": {"doubts": ["The program warned of the cell with 8 molecules (density in vacuum).", "The program warned of the cell with 9 molecules (density in vacuum)."]}}, "SiO₂": {"form": "a layer of PC₄H₁₀O₃ from BuPO₃H₂, held by O–Si bonds, in place of some of the face's OH (BuPO₃H₂ + OH* → PC₄H₁₀O₃* + H₂O)", "molecules_in_the_cell": 5, "molecules_per_nm2": 3.4, "height_Å": 6.0, "bonds_to_the_face": {"O–Si": {"for_each_molecule": 1.0, "mean_Å": 1.62}}, "hydrogen_bonds": {"the face's O–H to its O": {"for_each_molecule": 0.2, "mean_Å": 1.59}, "its O–H to the face's O": {"for_each_molecule": 0.2, "mean_Å": 1.89}}, "share_of_the_face_hidden_from_above": 0.88, "widest_opening_from_above_Å": 2.2, "widest_opening_with_one_missing_Å": 2.9, "face's_protons_left_in_the_cell": {"O–H": 1}, "energy_of_adding_the_first_eV": {"r²SCAN+rVV10": -1.03, "rev-vdW-DF2": -1.0, "optB88-vdW": -1.17, "HSE06-D3(BJ)": -1.16, "ωB97M-V": -1.01, "spread": "0.17 eV (17%)"}, "loss_by_heat": {"equation": "C₄H₁₀O₃P* + H* → BuPO₃H₂", "doubts": ["Some of these results are doubtful; see the notes after them."], "note": "In r²SCAN+rVV10 its top is crossed far faster than this, and the rate is set by the escape of what leaves.", "reaction_energy_with_the_by_product_in_the_gas_eV": {"r²SCAN+rVV10": 3.76, "rev-vdW-DF2": 3.46, "optB88-vdW": 3.73, "HSE06-D3(BJ)": 3.72, "ωB97M-V": 3.72, "spread": "0.30 eV (8%)"}, "vibrations": "calculated", "notes_on_the_results": {"doubts": ["The layer is crowded, in that its weakest molecule gains 0.4 eV less than a lone one in r²SCAN+rVV10. Any one molecule's loss can relieve that, so a fast loss may only thin the layer.", "At the end of the path of C₄H₁₀O₃P* + H* → BuPO₃H₂, what should leave has given a proton away, and is still bonded to the face's Si. So that state isn't the equation's products, and no energy is given for those on the surface."]}}, "loss_by_H₂": {"equation": "C₄H₁₀O₃P* + H₂ → BuPO₃H₂ + H*", "doubts": ["Some of these results are doubtful; see the notes after them."], "vibrations": "calculated", "notes_on_the_results": {"doubts": ["The layer is crowded, in that its weakest molecule gains 0.4 eV less than a lone one in r²SCAN+rVV10. Any one molecule's loss can relieve that, so a fast loss may only thin the layer."]}}}}, "precursor_on_a_full_layer": {"W(110)": {"note": "These take the layer as given, though r²SCAN+rVV10 doesn't show it to stay at 150 or 250 or 350 °C.", "cell": "1.48 nm², with 228 atoms in the slab and its layer, 2×2 k-points and a cutoff of 540 eV", "not_searched": ["The clean face's reaction Ru(tmm)(CO)₃ → Ru(CO)₃* + tmm* wasn't searched here."], "whole_molecule": {"held_by": "no bond or hydrogen bond, going by distances", "shortest_distances_Å": {"its O to an inhibitor's H": 2.6}, "height_of_its_Ru_above_the_undisturbed_layer's_highest_heavy_atom_Å": 2.0, "bader_charge_of_the_bound_molecule_e": -0.02, "binding_energy_eV": {"r²SCAN+rVV10": -0.48, "rev-vdW-DF2": -0.36, "optB88-vdW": -0.6, "spread": "0.24 eV (50%)"}, "vibrations": "estimated", "desorption": {"log10_rate_constant_per_second": {"r²SCAN+rVV10": ["at once", "at once", "at once"], "rev-vdW-DF2": ["at once", "at once", "at once"], "optB88-vdW": [11.8, 12.9, "at once"]}}}}, "SiO₂": {"cell": "1.45 nm², with 181 atoms in the slab and its layer, 1×1 k-points and a cutoff of 540 eV", "whole_molecule": {"held_by": "no bond or hydrogen bond, going by distances", "shortest_distances_Å": {"its H to an inhibitor's O": 2.42}, "height_of_its_Ru_above_the_undisturbed_layer's_highest_heavy_atom_Å": -0.8, "bader_charge_of_the_bound_molecule_e": -0.01, "binding_energy_eV": {"r²SCAN+rVV10": -0.77, "rev-vdW-DF2": -0.65, "optB88-vdW": -0.97, "HSE06-D3(BJ)": -0.75, "ωB97M-V": -0.83, "spread": "0.32 eV (42%)"}, "vibrations": "estimated", "desorption": {"log10_prefactor_per_second_at_250_C": 17.6, "log10_rate_constant_per_second": {"r²SCAN+rVV10": [11.0, 12.3, "at once"], "rev-vdW-DF2": [12.4, "at once", "at once"], "optB88-vdW": [8.6, 10.3, 11.5], "HSE06-D3(BJ)": [11.2, 12.5, "at once"], "ωB97M-V": [10.3, 11.7, 12.6], "spread": [3.8, null, null]}}}, "fastest_reaction_by_r²SCAN+rVV10_at_250_C": {"equation": "[C₄H₁₀O₃P]* + Ru(tmm)(CO)₃ → [C₄H₁₀O₃P]Ru(tmm)(CO)₂* + CO, where the inhibitor's group is in square brackets", "doubts": ["Some of these results are doubtful; see the notes after them."], "sort": "an attack at a lone pair of the inhibitor's O", "lengths_at_its_top_Å": {"Ru–C, parting": 2.68, "Ru–O, forming": 2.78}, "reaction_energy_with_the_by_product_in_the_gas_eV": {"r²SCAN+rVV10": 0.86, "rev-vdW-DF2": 1.02, "optB88-vdW": 0.65, "HSE06-D3(BJ)": 0.88, "ωB97M-V": 0.49, "spread": "0.53 eV (62%)"}, "desorption_barrier_of_the_by_product_eV": {"r²SCAN+rVV10": 0.28, "rev-vdW-DF2": 0.23, "optB88-vdW": 0.37, "HSE06-D3(BJ)": 0.29, "ωB97M-V": 0.31, "spread": "0.14 eV (50%)"}, "vibrations": "estimated", "log10_prefactor_per_second_at_250_C": 12.7, "notes_on_the_results": {"doubts": ["Its saddle wasn't followed down to the reactants and the products."]}}}}, "precursor_on_a_layer_with_one_molecule_missing": {"W(110)": {"note": "These take the layer as given, though r²SCAN+rVV10 doesn't show it to stay at 150 or 250 or 350 °C.", "cell": "1.48 nm², with 210 atoms in the slab and its layer, 2×2 k-points and a cutoff of 540 eV", "not_searched": ["The clean face's reaction Ru(tmm)(CO)₃ → Ru(CO)₃* + tmm* wasn't searched here.", "The products of scission of its Ru–CO bond didn't keep their bonds as DFT relaxed them."], "whole_molecule": {"held_by": "no bond or hydrogen bond, going by distances", "shortest_distances_Å": {"its O to an inhibitor's H": 2.52}, "height_of_its_Ru_above_the_undisturbed_layer's_highest_heavy_atom_Å": 1.9, "bader_charge_of_the_bound_molecule_e": -0.06, "binding_energy_eV": {"r²SCAN+rVV10": -0.48, "rev-vdW-DF2": -0.35, "optB88-vdW": -0.59, "spread": "0.24 eV (50%)"}, "vibrations": "estimated", "desorption": {"log10_rate_constant_per_second": {"r²SCAN+rVV10": ["at once", "at once", "at once"], "rev-vdW-DF2": ["at once", "at once", "at once"], "optB88-vdW": [11.8, 12.9, "at once"]}}}, "fastest_reaction_by_r²SCAN+rVV10_at_250_C": {"equation": "Ru(tmm)(CO)₃ → C₇H₅O₃Ru* + H*, by C–H scission", "doubts": ["Some of these results are doubtful; see the notes after them."], "sort": "scission of one of its C–H bonds", "lengths_at_its_top_Å": {"C–H, parting": 1.74}, "reaction_energy_eV": {"r²SCAN+rVV10": 1.14, "rev-vdW-DF2": 1.57, "optB88-vdW": 1.26, "spread": "0.43 eV (38%)"}, "vibrations": "estimated", "log10_prefactor_per_second_at_250_C": 10.1, "notes_on_the_results": {"doubts": ["By r²SCAN+rVV10 at 250 °C its H could return within a second, so its rate holds only if that H is carried off.", "Its saddle wasn't followed down to the reactants and the products.", "The search met a form of the layer that lies 0.16 eV below the one that it was given, and its energies count from that."]}}, "notes_on_the_results": {"doubts": ["The search met a form of the layer that lies 0.28 eV below the one that it was given, and its energies count from that."]}}, "SiO₂": {"cell": "1.45 nm², with 165 atoms in the slab and its layer, 1×1 k-points and a cutoff of 540 eV", "not_searched": ["The products of loss of its CO to the gas didn't keep their bonds as DFT relaxed them."], "whole_molecule": {"held_by": "no bond or hydrogen bond, going by distances", "shortest_distances_Å": {"its O to an inhibitor's H": 2.55}, "height_of_its_Ru_above_the_undisturbed_layer's_highest_heavy_atom_Å": -2.1, "bader_charge_of_the_bound_molecule_e": 0.0, "binding_energy_eV": {"r²SCAN+rVV10": -0.7, "rev-vdW-DF2": -0.6, "optB88-vdW": -0.95, "HSE06-D3(BJ)": -0.71, "ωB97M-V": -0.81, "spread": "0.35 eV (50%)"}, "vibrations": "estimated", "desorption": {"log10_prefactor_per_second_at_250_C": 17.6, "log10_rate_constant_per_second": {"r²SCAN+rVV10": [10.5, 11.9, 12.8], "rev-vdW-DF2": [11.7, 12.9, "at once"], "optB88-vdW": [7.6, 9.5, 10.8], "HSE06-D3(BJ)": [10.4, 11.8, 12.7], "ωB97M-V": [9.2, 10.8, 11.9], "spread": [4.1, 3.4, null]}}}, "fastest_reaction_by_r²SCAN+rVV10_at_250_C": {"equation": "[C₄H₁₀O₃P]* + Ru(tmm)(CO)₃ → [C₄H₁₀O₃P]Ru(tmm)(CO)₂* + CO, where the inhibitor's group is in square brackets", "doubts": ["Some of these results are doubtful; see the notes after them."], "sort": "an attack at a lone pair of the inhibitor's O", "lengths_at_its_top_Å": {"Ru–C, parting": 2.69, "Ru–O, forming": 2.71}, "reaction_energy_with_the_by_product_in_the_gas_eV": {"r²SCAN+rVV10": 0.84, "rev-vdW-DF2": 0.89, "optB88-vdW": 0.55, "HSE06-D3(BJ)": 0.76, "ωB97M-V": 0.49, "spread": "0.40 eV (48%)"}, "desorption_barrier_of_the_by_product_eV": {"r²SCAN+rVV10": 0.23, "rev-vdW-DF2": 0.21, "optB88-vdW": 0.29, "HSE06-D3(BJ)": 0.24, "ωB97M-V": 0.25, "spread": "0.08 eV (35%)"}, "vibrations": "estimated", "log10_prefactor_per_second_at_250_C": 13.1, "notes_on_the_results": {"doubts": ["Its saddle wasn't followed down to the reactants and the products."]}}, "other_reactions": [{"equation": "O–H* + Ru(tmm)(CO)₃ → O–Ru(CO)₃(tmm·H)*", "r²SCAN+rVV10": {"reaction_energy_eV": 0.03}, "notes_on_the_results": {"doubts": ["At 250 °C its product mostly falls back."]}}]}}, "comparison": {"about": "These are calculated steps on ideal slabs, and no forecast of whether or where a film grows, even where the methods agree. A rule that we built on such steps called 22 of 50 published cases of selective deposition rightly (44%), where always saying “no selectivity” gets 25. What follows comes from the same states as the rates above. The precursor's uptake is how often an empty site gains it for at least a second. Where the bound molecule stays that long, every collision is assumed to count, less any that a calculated saddle before that state turns back. Otherwise it's the collisions times the chance of its likeliest reaction that leaves its central atom there. It has a range where a product can fall back or carry that atom off, or where the whole molecule, if it ignored its neighbours, would fill most sites but leaves within a second, as the further step that uses that state up takes a second or no time. Where r²SCAN+rVV10 has a by-product leave within that second, its calculated exit is the further step, and gives no range. By our own criterion the inhibitor stays where a lone molecule takes the layer's form within 100 s at 100 Pa, and then can't return to the gas within a second. A form that loses an H to a metal, or an acidic one to a bare metallic nitride's N or a metal's adsorbed O (whose hop to the metal is assumed), stays instead unless it's over 0.2 eV uphill in free energy, with that H adsorbed or gone as H₂ at 0.1 Pa, and always where we lack the H's energy. The layer is then taken to be complete, unless heat removes one of its molecules, or takes one over the top of a scission on a metal (other than a β hydrogen's), within a second, which may only thin it, and the precursor then has no rate. Nor has it where a form that wouldn't last crosses such a top, or loses one of two fragments other than H, sooner than it returns to the gas. Otherwise, where no form stays the surface is taken to be clean, though a few molecules may still break there, and where only another form does, whose layer wasn't calculated, the precursor has no rate. A layer is full by our own cut-off on what a further molecule gains, and a missing molecule's site is as it was before the inhibitor came. Further bonds, cross-links and reactions of a molecule's leftover ligands are left out, and only a few sorts of loss were searched. A form that has given off a by-product is assumed not to return, though on a hydroxylated oxide it might, by taking a neighbouring OH's proton.", "the_inhibitor's_fate": {"W(110)": {"note": "These leave out a possible way of decomposing, which wasn't searched.", "r²SCAN+rVV10": ["thins or decomposes", "thins or decomposes", "thins or decomposes"], "rev-vdW-DF2": ["thins or decomposes", "thins or decomposes", "thins or decomposes"], "optB88-vdW": ["thins or decomposes", "thins or decomposes", "thins or decomposes"]}, "SiO₂": {"r²SCAN+rVV10": ["stays", "stays", "stays"], "rev-vdW-DF2": ["stays", "stays", "stays"], "optB88-vdW": ["stays", "stays", "stays"], "HSE06-D3(BJ)": ["stays", "stays", "stays"], "ωB97M-V": ["stays", "stays", "stays"]}}, "log10_of_the_precursor's_uptake_on_W(110)_over_that_on_SiO₂": {"without the inhibitor": {"r²SCAN+rVV10": [7.6, 8.0, "7.0 to 9.6"], "rev-vdW-DF2": [8.5, "7.9 to 9.6", "7.5 to 11.0"], "optB88-vdW": [4.5, "4.7 to 6.4", "4.8 to 8.3"], "spread": [4.0, 3.3, 2.7]}}, "at_250_C": {"without the inhibitor": "By r²SCAN+rVV10, on W(110) the precursor binds by 6.1 eV and stays, and is assumed to be taken up at every collision, which is an upper limit, as any barrier on its way in is left out. On W(110) its bound state already has a bond far longer than in the gas, and so is partly reacted. On SiO₂ the precursor is taken up by reacting (O–H* + Ru(tmm)(CO)₃ → O–Ru(CO)₃(tmm·H)*), at about 10^-4 s⁻¹. Its calculated uptake is at least tenfold faster on W(110) by all 3 methods."}}, "run_times": {"about": "Measured hours of all the calculations that this pair draws on, most of which other records share. A card is a GPU.", "programs": ["dft", "dft", "PET-MAD-S 1.6.0", "dft-python", "simple-dftd3 1.7"], "r²SCAN+rVV10": {"core_hours": 1775.63}, "rev-vdW-DF2": {"core_hours": 210.19}, "optB88-vdW": {"core_hours": 237.36}, "HSE06-D3(BJ)": {"core_hours": 3.78, "card_hours": 0.29}, "ωB97M-V": {"core_hours": 8.09, "card_hours": 0.62}, "searches, and other runs": {"core_hours": 1246.76, "card_hours": 0.34}}}